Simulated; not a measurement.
{"series": "Core levels after adsorption of butyl compounds, BuX, on hydroxylated α-Al₂O₃(0001), with 15.3 bridging OH per nm²", "what_changes": "the head group X", "about": "These values are gathered from the members' own records, and the series may have further members that aren't given here. A pair of members is compared in the methods that have both. The methods disagree on it if two put it in opposite orders, each by more than any stated margin, and it's otherwise too close to tell if one is within that margin. Signs are counted likewise. A percentage is null where the mean size is within the margin. Agreement between methods doesn't show that they're right.", "quantities": [{"quantity": "shift of the named atom's line from the free molecule's, in eV", "methods_and_checks": ["Plane-wave PAW DFT in VASP 6.6.1, as the difference of total energies with and without a core hole, corrected on a surface for the hole's periodic images. Each functional takes the same structure, which r²SCAN+rVV10 in our DFT code relaxed, mostly from a learned potential's proposal. Each element's binding energies are tied to one measured line, so the functionals' agreement on their size shows little, and it's their changes between members that test them. The runs have a frozen core, and on our test molecules r²SCAN's 2p shifts of Al, Si, P and S were on average 6 to 7% larger than all-electron PySCF's, by up to 0.6 eV, and some metals' were off by as large a share or more. A small shift whose initial- and final-state parts nearly cancel can be off by a larger one. A member with unlike atoms of an element gives the sort that its note names. Unless the quantity names an element, that atom can be of another element from one member to the next, as the one that binds comes first. Outside metals each face has its own zero, its vacuum level, so a change of binding energy between faces includes that of their potentials, and spectra wouldn't show it as it stands. Members can differ in their site and coverage, and their own records have the known errors."], "members": [{"member": "BuNH2", "note": "1s of N in BuNH2 (which has no bond to the surface), bonded to 2 H and C; counted from free BuNH2's N bonded to 2 H and C", "r²SCAN": -0.89, "HSE06": -0.9, "PBEsol": -0.91}, {"member": "BuOH", "note": "1s of O in BuOH (which has no bond to the surface), bonded to H and C; counted from free BuOH's O bonded to H and C", "r²SCAN": -1.93, "HSE06": -1.95, "PBEsol": -1.95}, {"member": "BuPO3H2", "note": "2p3/2 of P in BuPO3H2 (which has no bond to the surface), bonded to 3 O and C; counted from free BuPO3H2's P bonded to 3 O and C; its sort is unchecked against measurements", "r²SCAN": -1.7, "HSE06": -1.71, "PBEsol": -1.72}], "agreement": {"margin": 0.1, "all methods": {"on_each_member's_sign": {"agree": 3, "disagree": 0}, "on_each_pair's_order": {"agree": 3, "disagree": 0}}, "HSE06 against r²SCAN": {"on_each_member's_sign": {"agree": 3, "disagree": 0}, "on_each_pair's_order": {"agree": 3, "disagree": 0}, "mean_difference": -0.0133, "mean_absolute_difference_as_percent_of_the_mean_size": 0.9, "mean_absolute_difference_in_changes_between_members_as_percent_of_their_mean_size": 1.0}, "PBEsol against r²SCAN": {"on_each_member's_sign": {"agree": 3, "disagree": 0}, "on_each_pair's_order": {"agree": 3, "disagree": 0}, "mean_difference": -0.02, "mean_absolute_difference_as_percent_of_the_mean_size": 1.3, "mean_absolute_difference_in_changes_between_members_as_percent_of_their_mean_size": 0.0}}}, {"quantity": "C 1s binding energy from the clean face's vacuum level, in eV", "methods_and_checks": ["Plane-wave PAW DFT in VASP 6.6.1, as the difference of total energies with and without a core hole, corrected on a surface for the hole's periodic images. Each functional takes the same structure, which r²SCAN+rVV10 in our DFT code relaxed, mostly from a learned potential's proposal. Each element's binding energies are tied to one measured line, so the functionals' agreement on their size shows little, and it's their changes between members that test them. The runs have a frozen core, and on our test molecules r²SCAN's 2p shifts of Al, Si, P and S were on average 6 to 7% larger than all-electron PySCF's, by up to 0.6 eV, and some metals' were off by as large a share or more. A small shift whose initial- and final-state parts nearly cancel can be off by a larger one. A member with unlike atoms of an element gives the sort that its note names. Unless the quantity names an element, that atom can be of another element from one member to the next, as the one that binds comes first. Outside metals each face has its own zero, its vacuum level, so a change of binding energy between faces includes that of their potentials, and spectra wouldn't show it as it stands. Members can differ in their site and coverage, and their own records have the known errors."], "members": [{"member": "BuNH2", "note": "1s of C in BuNH2 (which has no bond to the surface), bonded to 2 H, N and C", "r²SCAN": 290.38, "HSE06": 290.4, "PBEsol": 290.37}, {"member": "BuOH", "note": "1s of C in BuOH (which has no bond to the surface), bonded to 2 H, O and C", "r²SCAN": 291.04, "HSE06": 291.07, "PBEsol": 291.01}, {"member": "BuPO3H2", "note": "1s of C in BuPO3H2 (which has no bond to the surface), bonded to 2 H, C and P; its sort is unchecked against measurements", "r²SCAN": 289.55, "HSE06": 289.62, "PBEsol": 289.59}], "agreement": {"margin": 0.1, "all methods": {"on_each_member's_sign": {"agree": 3, "disagree": 0}, "on_each_pair's_order": {"agree": 3, "disagree": 0}}, "HSE06 against r²SCAN": {"on_each_member's_sign": {"agree": 3, "disagree": 0}, "on_each_pair's_order": {"agree": 3, "disagree": 0}, "mean_difference": 0.04, "mean_absolute_difference_as_percent_of_the_mean_size": 0.0, "mean_absolute_difference_in_changes_between_members_as_percent_of_their_mean_size": 3.4}, "PBEsol against r²SCAN": {"on_each_member's_sign": {"agree": 3, "disagree": 0}, "on_each_pair's_order": {"agree": 3, "disagree": 0}, "mean_difference": 0.0, "mean_absolute_difference_as_percent_of_the_mean_size": 0.0, "mean_absolute_difference_in_changes_between_members_as_percent_of_their_mean_size": 4.7}}}, {"quantity": "O 1s binding energy from the clean face's vacuum level, in eV", "methods_and_checks": ["Plane-wave PAW DFT in VASP 6.6.1, as the difference of total energies with and without a core hole, corrected on a surface for the hole's periodic images. Each functional takes the same structure, which r²SCAN+rVV10 in our DFT code relaxed, mostly from a learned potential's proposal. Each element's binding energies are tied to one measured line, so the functionals' agreement on their size shows little, and it's their changes between members that test them. The runs have a frozen core, and on our test molecules r²SCAN's 2p shifts of Al, Si, P and S were on average 6 to 7% larger than all-electron PySCF's, by up to 0.6 eV, and some metals' were off by as large a share or more. A small shift whose initial- and final-state parts nearly cancel can be off by a larger one. A member with unlike atoms of an element gives the sort that its note names. Unless the quantity names an element, that atom can be of another element from one member to the next, as the one that binds comes first. Outside metals each face has its own zero, its vacuum level, so a change of binding energy between faces includes that of their potentials, and spectra wouldn't show it as it stands. Members can differ in their site and coverage, and their own records have the known errors."], "members": [{"member": "BuOH", "note": "1s of O in BuOH (which has no bond to the surface), bonded to H and C", "r²SCAN": 536.71, "HSE06": 536.69, "PBEsol": 536.75}, {"member": "BuPO3H2", "note": "1s of O in BuPO3H2 (which has no bond to the surface), bonded to P; its sort is unchecked against measurements", "r²SCAN": 535.22, "HSE06": 535.17, "PBEsol": 535.3}], "agreement": {"margin": 0.1, "all methods": {"on_each_member's_sign": {"agree": 2, "disagree": 0}, "on_each_pair's_order": {"agree": 1, "disagree": 0}}, "HSE06 against r²SCAN": {"on_each_member's_sign": {"agree": 2, "disagree": 0}, "on_each_pair's_order": {"agree": 1, "disagree": 0}, "mean_difference": -0.035, "mean_absolute_difference_as_percent_of_the_mean_size": 0.0, "mean_absolute_difference_in_changes_between_members_as_percent_of_their_mean_size": 2.0}, "PBEsol against r²SCAN": {"on_each_member's_sign": {"agree": 2, "disagree": 0}, "on_each_pair's_order": {"agree": 1, "disagree": 0}, "mean_difference": 0.06, "mean_absolute_difference_as_percent_of_the_mean_size": 0.0, "mean_absolute_difference_in_changes_between_members_as_percent_of_their_mean_size": 2.7}}}]}